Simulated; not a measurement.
{"molecule": "CoF", "what": "The cross section and rate for the ionisation of cobalt monofluoride by electrons, with its polarisability, in the gas", "formula": "CoF", "about": "Each species is calculated as one molecule in vacuum, in its lowest form found. Molecules are chosen to fill series, and some have never been made.", "series": ["The ions of MF, in the gas", "The ions of CoX, in the gas", "The ions of CoHₙF, in the gas", "The ions of CoFₙ, in the gas", "The ions of CoFClₙ, in the gas", "The ions of CoF(CO)ₙ, in the gas"], "method": {"structure": "The lowest form found of the neutral, a triplet, from starts that the learned potential OrbMol-v2 proposed. It was relaxed in ωB97X-D3(BJ), in PySCF.", "cross_section": "The binary-encounter-Bethe (BEB) model of Kim and Rudd (Phys. Rev. A 50, 3954), a formula with no fitted constant, on the binding and kinetic energies of Hartree–Fock orbitals from PySCF 2.15.1. Those are in def2-TZVP. The level with the largest share (47%) of the orbital that ωB97X-D3(BJ)'s ion lacks is moved to ωB97M-V's vertical ionisation energy, as is any that lies above that, and the others keep Hartree–Fock's energies, which are often too deep. The rates depend strongly on those levels, so they're rougher than the peak. It's the total over all the ions that a collision gives, but leaves out excitation followed by autoionisation. Orbitals of like energies are listed together. Atoms beyond Ne have that basis uncontracted, and SBKJC core potentials, after Huo and Kim (Chem. Phys. Lett. 319, 576). Ionisation from those cores is left out.", "on_G₀W₀'s_levels": "The same sum, on ωB97X-D3(BJ)'s orbitals in that basis, with their binding energies from PySCF's G₀W₀ (density-fitted, by analytic continuation), and with no level moved. Each estimates a band of the photoelectron spectrum, without spin–orbit coupling, though beyond about 20 eV a real band often breaks up into satellites. Levels that DFT puts deeper than 40 eV only keep DFT's energies, and are marked so. A level's make-up is Löwdin's, in the free atoms' orbitals. Each spin has levels of its own, which only roughly stand for the ion's multiplets.", "dipole_and_polarisability": "ωB97M-V without its VV10 term, in PySCF, with all electrons in x2c-TZVPPall and diffuse functions. The polarisability is the electronic part alone, from the dipole in small static fields."}, "checks_against_measurements": ["On 1 measured peak cross section of a transition metal's compound, BEB on Hartree–Fock's levels is off by 0.30 Å² (2.0%), but that is too few to judge. BEB on G₀W₀'s levels is off by 9.7%.", "The rates, and the cross sections away from the peak, aren't checked.", "On 23 measured first photoelectron bands of transition metals' compounds (mostly closed shells), G₀W₀ is off by a mean of 0.25 eV (2.6%) and at most 0.7 eV, which passes the limit of 5% that was set beforehand. Their deeper levels aren't checked.", "On 16 measured polarisabilities (of hydrides, halides, three metallocenes and OsO4), ωB97M-V is off by a mean of 0.31 Å³ (3.6%), which passes the limit of 6% that was set beforehand, as do its trends. It had no case like this one, so this counts as unchecked."], "doubts": ["Some of these results are doubtful; see the notes after them."], "vertical_ionisation_energy_eV": {"ωB97M-V": 8.77, "PBE0-D3(BJ)": 8.7, "r²SCAN-D4": 8.87, "B2GP-PLYP-D3(BJ)": 8.53, "CCSD(T)": 8.64}, "Hartree–Fock_orbitals_[binding_eV,kinetic_eV,electrons]": [[7.9, 13.9, 1, "moved to the ionisation energy"], [14.4, 122.6, 2], [14.8, 97.5, 3], [16.2, 81.9, 1], [16.5, 167.7, 2], [19.0, 217.0, 2], [20.5, 215.2, 3], [39.8, 105.5, 2], [78.0, 113.8, 3], [88.0, 116.3, 3], [122.1, 60.1, 1], [130.4, 60.9, 1], [712.6, 1013.4, 2]], "BEB_cross_section_Å²": {"10 eV": 0.175, "12 eV": 0.45, "15 eV": 0.799, "20 eV": 1.55, "30 eV": 2.7, "50 eV": 3.72, "70 eV": 4.07, "100 eV": 4.18, "200 eV": 3.79, "500 eV": 2.59, "1000 eV": 1.69}, "its_peak": {"eV": 100, "Å²": 4.18}, "BEB_rate_coefficient_for_Maxwellian_electrons_m³_per_s": {"kT = 2 eV": {"with_the_methods'_highest_and_lowest_ionisation_energies": [1.9e-16, 2.4e-16]}, "kT = 3 eV": {"with_the_methods'_highest_and_lowest_ionisation_energies": [1.4e-15]}, "kT = 5 eV": {"with_the_methods'_highest_and_lowest_ionisation_energies": [6.2e-15, 6.9e-15]}, "kT = 10 eV": {"with_the_methods'_highest_and_lowest_ionisation_energies": [2.8e-14, 3e-14]}}, "on_G₀W₀'s_levels": {"G₀W₀_levels_[binding_eV,kinetic_eV,electrons,make-up]": [[8.0, 94.2, 1, "54% Co 4s, 43% Co 3d"], [9.6, 196.0, 2, "89% Co 3d"], [10.5, 161.6, 1, "59% Co 3d, 29% F 2p"], [11.1, 173.2, 2, "59% Co 3d, 40% F 2p"], [11.9, 196.1, 2, "84% Co 3d"], [12.8, 90.8, 2, "86% F 2p"], [13.5, 147.2, 2, "56% Co 3d, 43% F 2p"], [13.6, 92.4, 1, "85% F 2p"], [14.3, 124.4, 1, "62% F 2p, 35% Co 3d"], [33.8, 107.3, 2, "95% F 2s"], [67.0, 113.3, 3, "100% Co 3p", "DFT's"], [70.6, 114.7, 3, "100% Co 3p", "DFT's"], [105.2, 59.8, 1, "100% Co 3s", "DFT's"], [108.5, 60.2, 1, "100% Co 3s", "DFT's"], [671.1, 1012.9, 2, "100% F 1s", "DFT's"]], "BEB_cross_section_Å²": {"10 eV": 0.116, "12 eV": 0.347, "15 eV": 0.94, "20 eV": 1.99, "30 eV": 3.4, "50 eV": 4.8, "70 eV": 5.36, "100 eV": 5.65, "200 eV": 5.28, "500 eV": 3.66, "1000 eV": 2.39}, "its_peak": {"eV": 113, "Å²": 5.67}, "BEB_rate_coefficient_for_Maxwellian_electrons_m³_per_s": {"kT = 2 eV": 2e-16, "kT = 3 eV": 1.3e-15, "kT = 5 eV": 7.5e-15, "kT = 10 eV": 3.6e-14}, "agreement": "Its first level, at 8.01 eV, is 8% below ωB97M-V's vertical ionisation energy without its spin–orbit shift. Its peak is 36% above that on Hartree–Fock's levels, and its rate at kT = 3 eV is 6% above theirs."}, "in_ωB97M-V": {"dipole_moment_D": 4.56, "mean_polarisability_Å³": 6.28}, "atoms_in_ωB97X-D3(BJ)_Å": "Co 0.000 0.000 0.000; F -1.168 -1.271 -0.348", "notes_on_the_results": {"doubts": ["Hartree–Fock's electronic state is only partly like DFT's, so the sum on its levels is rougher than usual.", "The methods disagree on the spin of CoF: the quintet is lower in B2GP-PLYP-D3(BJ), by up to 0.10 eV. The relaxed CoF is taken as the triplet in every method.", "In ωB97M-V, CoF is a mixture of spins (⟨S²⟩ is 2.34, against 2.00 for a pure triplet), and no energy is corrected for that."]}, "run_times": ["ωB97X-D3(BJ) relaxations of a neutral species, with its vibrations, and its single points in four functionals and with spin–orbit coupling, and its ions at that structure, its Hartree–Fock orbitals and its dipole in small fields, in PySCF (2 atoms): 311 s on 4 vCPUs (AMD EPYC).", "ωB97X-D3(BJ) single points of a neutral and its cation, with the neutral's Hartree–Fock orbitals and G0W0 levels, in PySCF (2 atoms): 33 s on 4 vCPUs (AMD EPYC)."]}